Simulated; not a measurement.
{"formula": "BaNi2P4", "space_group": "Fddd", "property": "Bader charges", "method": {"name": "r²SCAN, with Bader's analysis of the density", "program": "our DFT code", "known_error": "In our tests on over 100 crystals, our DFT code's and VASP's mean charges of an element differed by 0.01 e in the median, and by about 0.3 e at most, in perchlorates, where our DFT code's match a calculation with all the electrons."}, "notes": ["A Bader charge is not an oxidation state: in a salt it's usually smaller, and in an alloy it also counts how the atoms share the space.", "Our own script averages the atoms' charges, and gives any maximum of the density on a bond between two like atoms of a non-metal or metalloid to those atoms.", "Electrons between the atoms, as in an electride, count as an atom's unless the density has a maximum there."], "caution": "The crystal's structure or ground state is in some doubt; see the notes after the results.", "structure": {"origin_choice": 2, "cell": {"a": 5.278, "b": 9.801, "c": 18.818}, "sites": [["Ba", "8a", 0.125, 0.125, 0.125], ["Ni", "16g", 0.125, 0.125, 0.5053], ["P", "32h", 0.0658, 0.3179, 0.5669]], "relaxed_in": "r²SCAN", "starting_structure": "a guess, made by putting other elements into another crystal's structure, and relaxing or resizing it with learned potentials"}, "values": {"mean_charges_e": {"Ba": 1.34, "Ni": 0.08, "P": -0.37}, "mean_basin_volumes_Å3": {"Ba": 23.3, "Ni": 13.0, "P": 18.1}}, "ground_state": {"method": "r²SCAN", "program": "our DFT code", "energy_above_hull_meV_per_atom": 25, "magnetic_order": "none"}, "notes_on_the_results": {"notes": ["The remaining notes are on the crystal's structure and ground state.", "The crystal lies 25 meV per atom above another structure of this formula, one from the Materials Project in space group Immm."]}, "run_times": {"this_property": ["Our DFT code, r²SCAN single point with Bader charges (14 atoms, 384 k-points): 18 s on 16 vCPUs (Intel Xeon)."]}}